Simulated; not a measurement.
{"formula": "BiRuO4", "space_group": "C2/c", "property": "band gap and magnetic moments under pressure", "method": {"name": "r²SCAN, from cells of slightly less and more volume with the shape and atoms relaxed, at 0 K", "program": "dft", "known_error": "In our tests of r²SCAN on nine mostly stiff crystals without moments, the gap's dE/d ln V was on average 1.0 eV from the measured one and its dE/dP 7 meV per GPa, though a soft crystal's error per GPa can be many times that, and those tests say nothing of a magnet's slopes."}, "notes": ["The slopes leave out spin–orbit coupling, which can change them.", "The remaining notes are on the crystal's structure and ground state.", "The magnetic orders were compared without spin–orbit coupling, which is strong on Ru, and can change which is lowest.", "r²SCAN can choose the wrong magnetic order, or give one to a crystal that really has none."], "caution": "The crystal's structure or ground state is in some doubt; see the notes after the results.", "values": {"gap_slope_with_pressure_meV_per_GPa": -30.0, "gap_slope_with_log_volume_eV": 2.73, "least_direct_gap_slope_with_log_volume_eV": 1.28, "log_moment_slope_with_log_volume": -0.02, "hydrostatic_bulk_modulus_GPa": 90.8}, "structure": {"cell": {"a": 11.837, "b": 4.838, "c": 5.386, "beta": 105.18}, "sites": [["Bi", "4e", 0, 0.2546, 0.25], ["Ru", "4c", 0.25, 0.25, 0], ["O", "8f", 0.0964, 0.4055, 0.9605], ["O", "8f", 0.1914, 0.0446, 0.6802]], "relaxed_in": "r²SCAN", "starting_structure": "a calculated one from the Open Quantum Materials Database"}, "ground_state": {"method": "r²SCAN", "program": "dft", "energy_above_hull_meV_per_atom": 0, "band_gap_eV": 0.31, "band_gap_with_spin_orbit_eV": 0.24, "magnetic_order": "antiferromagnetic"}, "notes_on_the_results": {"notes": ["With 1% less and more volume (steps of 0.01 in ln V), and the shape and atoms relaxed, in the same magnetic order, the pressure changes by +0.95 and −0.87 GPa, which is a bulk modulus of 90.8 GPa. Each 1% of volume changes a by 0.22%, b by 0.11% and c by 0.48%, and the angles too.", "The r²SCAN gap changes by −28 meV when squeezed and by +27 meV when stretched, so dE/d ln V is 2.73 eV and dE/dP is −30.0 meV per GPa.", "The least direct gap changes by −14 meV when squeezed and by +12 meV when stretched, so its dE/d ln V is 1.28 eV and its dE/dP is −14.1 meV per GPa.", "The integral of the spin density's size, which is 0.38 μB per atom, changes by +0.02% when squeezed and by −0.03% when stretched, so d ln m/d ln V is −0.02.", "The remaining notes are on the crystal's structure and ground state.", "Without a U, the gap in r²SCAN of a compound with moments on an open d shell can be several times too narrow."]}, "run_times": {"this_property": ["r²SCAN relaxation in a fixed cell, 7 runs (12 atoms, 280 k-points, spin-polarised): from 19 s (1 step) to 53 s (6 steps) on 16 vCPUs (AMD EPYC), summing to 4.6 min.", "r²SCAN single point with band energies, 3 runs (12 atoms, 280 k-points, bands at 70 k-points, spin-polarised): 16 to 20 s each on 16 vCPUs (AMD EPYC), summing to 55 s.", "Together these used 88 vCPU-minutes."]}}